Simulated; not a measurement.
{"formula": "Ba2MnZn2As2O2", "space_group": "I4/mmm", "property": "shifts of the vibrations at Γ with pressure", "method": {"name": "harmonic modes at Γ, from force constants by displacements in r²SCAN, in cells with 2% less and more volume, with the shape and atoms relaxed, in the same magnetic order", "program": "The DFT code, with our own scripts for the modes and their slopes", "known_error": "In our only test on a metal, Sb, the slope was nearly twice the measured one, while in 14 insulators without moments, half of 62 measured slopes, all under 10 cm⁻¹ per GPa, were met within 0.4."}, "notes": ["A Grüneisen parameter is −d ln ν/d ln V, and a slope is that times the frequency over the bulk modulus, both at zero pressure and 0 K.", "In our tests, two codes' Grüneisen parameters differed by up to 0.15 for lines above 170 cm⁻¹, and mostly by up to 0.4 for those from 90 to 150, and none under 90 was compared. For a line near 90 cm⁻¹ that pressure softens fast, they were −5.9 and −4.4.", "In our tests on 20 non-magnetic metals in r²SCAN, 1.5 times the k-points along each axis changed the highest line's Grüneisen parameter by 3% or less in 18, and by 10 and 14% in the other two.", "The k-points can move a metal's low modes far: in our tests a denser mesh raised one by half in one metal, and made a large imaginary one real in another.", "The remaining notes are on the crystal's structure and ground state.", "r²SCAN can give a metal moments that are too large, or that the real one lacks, and can choose the wrong order."], "caution": "Some of these results are doubtful; see the notes after them.", "structure": {"cell": {"a": 4.223, "c": 19.507}, "sites": [["Ba", "4e", 0, 0, 0.4089], ["Mn", "2a", 0, 0, 0], ["Zn", "4d", 0, 0.5, 0.25], ["As", "4e", 0, 0, 0.1751], ["O", "4c", 0, 0.5, 0]], "relaxed_in": "r²SCAN", "starting_structure": "a calculated one from the Materials Project"}, "values": {"highest_mode_slope_cm-1_per_GPa": 6.4, "highest_mode_gruneisen_parameter": 1.03, "least_gruneisen_parameter_of_modes_from_50_cm-1": 0.69, "modes": [{"frequency_cm-1": 61, "symmetry": "A2u", "allowed_in": "infrared", "gruneisen_parameter": 3.3, "slope_cm-1_per_GPa": 3.2, "kinetic_energy_and_motion": "As 34%, Mn 27%, Ba 20%"}, {"frequency_cm-1": 77, "symmetry": "Eg", "allowed_in": "Raman", "gruneisen_parameter": 1.4, "slope_cm-1_per_GPa": 1.7, "kinetic_energy_and_motion": "Ba 68%, As 22%"}, {"frequency_cm-1": 78, "symmetry": "Eu", "allowed_in": "infrared", "gruneisen_parameter": 2.8, "slope_cm-1_per_GPa": 3.5, "kinetic_energy_and_motion": "Zn 46%, Ba 29%"}, {"frequency_cm-1": 103, "symmetry": "Eg", "allowed_in": "Raman", "gruneisen_parameter": 1.7, "slope_cm-1_per_GPa": 2.7, "kinetic_energy_and_motion": "Zn 44%, Ba 30%, As 26%"}, {"frequency_cm-1": 125, "symmetry": "A2u", "allowed_in": "infrared", "gruneisen_parameter": 1.2, "slope_cm-1_per_GPa": 2.4, "kinetic_energy_and_motion": "Mn 57%, Ba 35%"}, {"frequency_cm-1": 126, "symmetry": "B1g", "allowed_in": "Raman", "gruneisen_parameter": 1.6, "slope_cm-1_per_GPa": 3.1, "kinetic_energy_and_motion": "Zn 100%"}, {"frequency_cm-1": 133, "symmetry": "A1g", "allowed_in": "Raman", "gruneisen_parameter": 2.4, "slope_cm-1_per_GPa": 5.0, "kinetic_energy_and_motion": "Ba 93%"}, {"frequency_cm-1": 155, "symmetry": "Eu", "allowed_in": "infrared", "gruneisen_parameter": 1.3, "slope_cm-1_per_GPa": 3.2, "kinetic_energy_and_motion": "Mn 42%, As 19%"}, {"frequency_cm-1": 158, "symmetry": "Eu", "allowed_in": "infrared", "gruneisen_parameter": 1.8, "slope_cm-1_per_GPa": 4.4, "kinetic_energy_and_motion": "As 44%, Zn 21%, Ba 17%"}, {"frequency_cm-1": 184, "symmetry": "A1g", "allowed_in": "Raman", "gruneisen_parameter": 0.97, "slope_cm-1_per_GPa": 2.8, "kinetic_energy_and_motion": "As 93%"}, {"frequency_cm-1": 187, "symmetry": "Eg", "allowed_in": "Raman", "gruneisen_parameter": 1.85, "slope_cm-1_per_GPa": 5.5, "kinetic_energy_and_motion": "As 52%, Zn 46%"}, {"frequency_cm-1": 206, "symmetry": "A2u", "allowed_in": "infrared", "gruneisen_parameter": 0.76, "slope_cm-1_per_GPa": 2.5, "kinetic_energy_and_motion": "Zn 60%, As 33%"}, {"frequency_cm-1": 213, "symmetry": "B2u", "allowed_in": "neither Raman nor infrared", "gruneisen_parameter": 2.4, "slope_cm-1_per_GPa": 8.1, "kinetic_energy_and_motion": "O 100%"}, {"frequency_cm-1": 271, "symmetry": "Eu", "allowed_in": "infrared", "gruneisen_parameter": 2.0, "slope_cm-1_per_GPa": 8.6, "kinetic_energy_and_motion": "O 73%, Mn 27%; stretches Mn–O"}, {"frequency_cm-1": 321, "symmetry": "A2u", "allowed_in": "infrared", "gruneisen_parameter": 0.69, "slope_cm-1_per_GPa": 3.5, "kinetic_energy_and_motion": "O 84%"}, {"frequency_cm-1": 392, "symmetry": "Eu", "allowed_in": "infrared", "gruneisen_parameter": 1.03, "slope_cm-1_per_GPa": 6.4, "kinetic_energy_and_motion": "O 99%; stretches Mn–O"}], "bulk_modulus_GPa": 63, "percent_change_of_axes_for_1_percent_of_volume": {"a": 0.2, "c": 0.6}}, "ground_state": {"method": "r²SCAN", "program": "dft", "energy_above_hull_meV_per_atom": 6, "magnetic_order": "antiferromagnetic", "kind_of_order_is_decided_in_this_method": false}, "notes_on_the_results": {"notes": ["If it's really a metal, free electrons largely hide the infrared lines.", "A separate calculation of its harmonic spectrum, by frozen waves, found no imaginary mode at its own wavevectors.", "The remaining notes are on the crystal's structure and ground state.", "The magnetic order is undecided, since the lowest states are too close to rank with confidence."]}, "run_times": {"this_property": ["r²SCAN relaxation in a fixed cell, 5 runs (18 atoms, 288 k-points, spin-polarised): from 28 s (3 steps) to 35 s (4 steps) on 16 vCPUs (AMD EPYC), summing to 2.5 min.", "r²SCAN finite-difference Γ-point phonons with their ground state, 3 runs (18 atoms, 288 k-points, spin-polarised): 20 to 21 min each on 16 vCPUs (AMD EPYC), summing to 62 min.", "Together these used 17 vCPU-hours."]}}